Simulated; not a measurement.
{"formula": "La4Cu5As8", "space_group": "Amm2", "property": "relaxed structure and formation energy", "method": {"name": "r²SCAN", "program": "dft", "known_error": "On compounds other than oxides and halides in our tests, it missed measured formation enthalpies by 0.06 eV per atom and volumes by 1.6% on average. Its competing phases and elements may have used any of our builds. Put on one zero, their energies agreed within 0.13 meV per atom in nine of ten, but about one magnetic run in fifty ended in another state."}, "notes": ["A learned potential took the relaxation's first steps, and DFT finished it. No distortion of lower symmetry was looked for, except any that an order of spins or orbitals brings, so the crystal may be unstable against one.", "The hull is built from a list of measured and predicted phases of these elements, in the same method. Most of those were relaxed by a learned potential and then loosely by DFT, which in a few left the potential's cell as it was.", "In our tests the cohesive energies of 22 transition metals missed by 0.4 eV per atom on average, and a compound carries its elements' errors in proportion.", "The states at the Fermi level are averaged over about 0.1 eV.", "A label such as La1 counts that element's sites, in the structure's order.", "The formation energy is relative to double hcp La, fcc Cu and black As (not its usual form).", "Our list of phases has no other structure of this formula, so none was compared.", "The relaxed crystal is itself among the listed phases, one from the Materials Project."], "structure": {"cell": {"a": 5.807, "b": 5.805, "c": 20.287}, "sites": [["La", "2a", 0, 0, 0], ["La", "2a", 0, 0, 0.242], ["La", "2b", 0.5, 0, 0.5001], ["La", "2b", 0.5, 0, 0.7422], ["Cu", "2a", 0, 0, 0.6794], ["Cu", "8f", 0.2541, 0.2448, 0.3705], ["As", "2a", 0, 0, 0.442], ["As", "2a", 0, 0, 0.8012], ["As", "2b", 0.5, 0, 0.2979], ["As", "2b", 0.5, 0, 0.9412], ["As", "8f", 0.2699, 0.2302, 0.1201]], "relaxed_in": "r²SCAN", "before_relaxation": {"source": "a calculated one from the Materials Project", "space_group": "Amm2", "cell": {"a": 5.845, "b": 5.759, "c": 20.291}, "sites": [["La", "2a", 0, 0, 0], ["La", "2a", 0, 0, 0.2457], ["La", "2b", 0.5, 0, 0.5019], ["La", "2b", 0.5, 0, 0.7431], ["Cu", "2a", 0, 0, 0.6807], ["Cu", "8f", 0.2555, 0.2453, 0.3721], ["As", "2a", 0, 0, 0.4434], ["As", "2a", 0, 0, 0.8025], ["As", "2b", 0.5, 0, 0.299], ["As", "2b", 0.5, 0, 0.9433], ["As", "8f", 0.2652, 0.2227, 0.1216]]}}, "values": {"formation_energy_eV_per_atom": -0.928, "energy_above_hull_meV_per_atom": 10, "cohesive_energy_eV_per_atom": 4.35, "band_gap_eV": 0.0, "states_at_fermi_level_per_eV_per_atom": 0.15, "unenhanced_sommerfeld_coefficient_mJ_per_K2_per_mol_of_atoms": 0.35, "density_g_per_cm3": 7.15, "volume_Å3_per_atom": 20.11, "magnetic_order": "none", "dimensions_of_bonding": 3, "is_polar": true, "nearest_neighbours_Å": {"Cu–As": 2.47, "La–As": 3.11}, "neighbours": {"La1 and La3": "8 As at 3.13 to 3.19 Å and 4 Cu at 3.31 to 3.36 Å [1 more As at 4.03 to 4.10 Å]", "La2 and La4": "8 As at 3.11 to 3.22 Å and 6 Cu at 3.17 to 3.32 Å [1 more As at 4.04 to 4.06 Å]", "Cu1": "5 As (1 at 2.47 and 4 at 2.52 Å) and 4 La at 3.17 Å [distorted CuAs₅ square pyramid]", "Cu2": "4 As (1 at 2.50, 2 at 2.51 and 1 at 2.52 Å), 4 Cu at 2.84 to 2.96 Å and 4 La (1 at 3.31, 2 at 3.32 and 1 at 3.36 Å) [CuAs₄ tetrahedron]", "As1, As3 and As4": "4 Cu at 2.50 to 2.51 Å and 4 La at 3.11 to 3.14 Å", "As2": "5 Cu (1 at 2.47 and 4 at 2.52 Å) and 4 La at 3.14 Å", "As5": "1 Cu at 2.52 Å, 2 As at 2.67 Å and 4 La (2 at 3.19 and 2 at 3.22 Å)"}, "lowest_mixture_of_other_formulas": [{"formula": "LaCuAs2", "space_group": "Fmm2", "share_of_atoms": 0.706, "formation_energy_eV_per_atom": -0.994, "structure_is_by_analogy": true}, {"formula": "LaCu2As2", "space_group": "Pnma", "share_of_atoms": 0.294, "formation_energy_eV_per_atom": -0.802, "structure_is_by_analogy": true}], "energy_above_that_mixture_meV_per_atom": 10}, "notes_on_the_results": {"notes": ["Through their 8 As, La1 and La3 each share faces with 5 La, edges with 6 Cu, and corners with 8 La and 8 Cu. Through their 8 As, La2 and La4 each share faces with 5 La and 2 Cu, edges with 4 Cu, and corners with 8 La and 8 Cu. Through its 5 As, Cu1 shares faces with 4 La, edges with 4 La, and corners with 4 Cu (Cu–As–Cu 124°). Through its 4 As, Cu2 shares edges with 4 La and 4 Cu, and corners with 8 La and 5 Cu (Cu–As–Cu 108 to 124°).", "No lower state came from starting with parallel spins."]}, "run_times": {"relaxation_and_ground_state": ["The learned potential PET-MAD, first guess at the structure, which DFT may not use (17 atoms): 12 s on 4 vCPUs (AMD EPYC).", "r²SCAN single point, 2 runs (17 atoms): 24 s (32 k-points, spin-polarised) and 34 s (100 k-points, light settings) on 4 vCPUs.", "r²SCAN single point, 3 runs (17 atoms): from 12 s to 64 s (both of those: 100 k-points, spin-polarised, light settings) on 16 vCPUs, summing to 1.9 min.", "r²SCAN relaxation (17 atoms, 128 k-points, 5 steps): 45 s on 16 vCPUs (Intel Xeon).", "r²SCAN single point with band energies (17 atoms, 189 k-points, bands at 148 k-points): 93 s on 16 vCPUs (Intel Xeon).", "Together these used 72 vCPU-minutes."]}}